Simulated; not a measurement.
{"formula": "MnRhIr2", "space_group": "I-4m2", "property": "relaxed structure and formation energy", "method": {"name": "r²SCAN", "program": "dft", "known_error": "On magnetic metals in our tests, it missed measured formation enthalpies by 0.08 eV per atom and volumes by 2% on average. Its competing phases and elements may have used any of our builds. Put on one zero, their energies agreed within 0.13 meV per atom in nine of ten, but about one magnetic run in fifty ended in another state."}, "notes": ["A learned potential took the relaxation's first steps, and DFT finished it. No distortion of lower symmetry was looked for, except any that an order of spins or orbitals brings, so the crystal may be unstable against one.", "The values with spin–orbit coupling rest on a further run, with no atom moved and the spins started along c. All the others leave it out.", "The hull is built from a list of measured and predicted phases of these elements, in the same method. Most of those were relaxed by a learned potential and then loosely by DFT, which in a few left the potential's cell as it was.", "In our tests the cohesive energies of 22 transition metals missed by 0.4 eV per atom on average, and a compound carries its elements' errors in proportion.", "The states at the Fermi level are averaged over about 0.1 eV.", "A label such as Ir1 counts that element's sites, in the structure's order.", "The formation energy is relative to antiferromagnetic δ-Mn (lower in r²SCAN than its usual form), fcc Rh and fcc Ir.", "Our list of phases has no other structure of this formula, so none was compared.", "r²SCAN can give a metal moments that are too large, or that the real one lacks, and can choose the wrong order."], "values": {"formation_energy_eV_per_atom": -0.244, "energy_above_hull_meV_per_atom": 6, "cohesive_energy_eV_per_atom": 5.97, "band_gap_eV": 0.0, "states_at_fermi_level_per_eV_per_atom": 0.9, "unenhanced_sommerfeld_coefficient_mJ_per_K2_per_mol_of_atoms": 2.13, "density_g_per_cm3": 16.23, "volume_Å3_per_atom": 13.87, "magnetic_order": "antiferromagnetic", "kind_of_order_is_decided_in_this_method": true, "net_moment_μB_per_formula_unit": 0.0, "formation_energy_with_spin_orbit_eV_per_atom": -0.252, "band_gap_with_spin_orbit_eV": 0.0, "states_at_fermi_level_with_spin_orbit_per_eV_per_atom": 0.87, "dimensions_of_bonding": 3, "is_polar": false, "nearest_neighbours_Å": {"Mn–Ir": 2.69, "Rh–Ir": 2.69}, "neighbours": {"Mn": "8 Ir (4 at 2.69 and 4 at 2.70 Å) and 4 Rh at 2.70 Å [cuboctahedron]", "Rh": "8 Ir (4 at 2.69 and 4 at 2.70 Å) and 4 Mn at 2.70 Å [cuboctahedron]", "Ir1": "4 Mn at 2.69 Å, 4 Rh at 2.70 Å and 4 Ir at 2.70 Å [cuboctahedron]", "Ir2": "4 Rh at 2.69 Å, 4 Mn at 2.70 Å and 4 Ir at 2.70 Å [cuboctahedron]"}, "shortest_distances_of_other_pairs_Å": {"Mn–Mn": 3.81, "Rh–Rh": 3.81}, "lowest_mixture_of_other_formulas": [{"formula": "MnIr", "space_group": "P4/mmm", "share_of_atoms": 0.458, "formation_energy_eV_per_atom": -0.471, "structure_is_by_analogy": true}, {"formula": "Rh2Ir", "space_group": "Immm", "share_of_atoms": 0.375, "formation_energy_eV_per_atom": -0.025, "structure_is_from": "Alexandria"}, {"formula": "MnIr7", "space_group": "Fm-3m", "share_of_atoms": 0.167, "formation_energy_eV_per_atom": -0.144, "structure_is_from": "Alexandria"}], "energy_above_that_mixture_meV_per_atom": 6}, "structure": {"cell": {"a": 3.808, "c": 7.649}, "sites": [["Mn", "2a", 0, 0, 0], ["Rh", "2c", 0, 0.5, 0.25], ["Ir", "2b", 0, 0, 0.5], ["Ir", "2d", 0, 0.5, 0.75]], "relaxed_in": "r²SCAN", "before_relaxation": {"source": "a calculated one from the Alexandria database", "space_group": "I-4m2", "cell": {"a": 3.814, "c": 7.658}, "sites": [["Mn", "2a", 0, 0, 0], ["Rh", "2c", 0, 0.5, 0.25], ["Ir", "2b", 0, 0, 0.5], ["Ir", "2d", 0, 0.5, 0.75]]}}, "run_times": {"relaxation_and_ground_state": ["The learned potential PET-OMat, first guess at the structure, which DFT may not use (4 atoms): 10 s on 4 vCPUs (AMD EPYC).", "r²SCAN single point, 9 runs (spin-polarised): from 11 s (4 atoms, 144 k-points) to 71 s (8 atoms, 810 k-points) on 4 vCPUs (Intel Xeon), summing to 4.6 min.", "r²SCAN single point, 2 runs (spin-polarised, light settings): 9 s (8 atoms, 500 k-points) and 34 s (16 atoms, 256 k-points) on 16 vCPUs.", "r²SCAN relaxation (4 atoms, 800 k-points, spin-polarised, 5 steps): 37 s on 4 vCPUs (Intel Xeon).", "r²SCAN relaxation, 3 runs (spin-polarised, 5 steps): from 22 s (4 atoms, 3,888 k-points) to 30 s (8 atoms, 384 k-points) on 16 vCPUs (Intel Xeon), summing to 76 s.", "r²SCAN single point with band energies (8 atoms, 810 k-points, bands at 175 k-points, spin-polarised): 32 s on 16 vCPUs (Intel Xeon).", "r²SCAN single point with density of states (8 atoms, 216 k-points, 1,728-point k-mesh for the density of states, spin-polarised): 11 s on 16 vCPUs (Intel Xeon).", "r²SCAN+SOC single point with density of states (8 atoms, 216 k-points, 1,728-point k-mesh for the density of states): 25 s on 16 vCPUs (Intel Xeon).", "Together these used 71 vCPU-minutes."]}}